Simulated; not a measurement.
{"formula": "Sn3PoS8", "space_group": "R-3m", "property": "relaxed structure and formation energy", "method": {"name": "r²SCAN+rVV10", "program": "our DFT code", "known_error": "On layered crystals in our tests, it missed measured formation enthalpies by 0.08 eV per atom and volumes by 1.9% on average."}, "notes": ["The values with spin–orbit coupling rest on a further run, with no atom moved. All the others leave it out. In our tests on six compounds, our DFT code and VASP differed by 0.01 eV per atom on average in the coupling's effect on the formation energy.", "The hull is built from a list of measured and predicted phases of these elements, in the same method. Most of those were relaxed by a learned potential and then loosely by DFT, which in a few left the potential's cell as it was.", "Without spin–orbit coupling, which lowers free atoms of Tl, Pb, Bi and Po, the cohesive energy is too high.", "The density takes Po's mass number as 209.", "A label such as S1 counts that element's sites, in the structure's order.", "Nearly all the compounds of Po from which the hull is built are copies of like elements' compounds, so a missing competing phase is likelier than usual.", "Polonium has no stable isotope, so this crystal is radioactive."], "caution": "Some of these results are doubtful; see the notes after them.", "values": {"formation_energy_eV_per_atom": -0.39, "energy_above_hull_meV_per_atom": 10, "cohesive_energy_eV_per_atom": 3.51, "band_gap_eV": 0.97, "gap_is_direct": false, "least_direct_gap_eV": 1.51, "density_g_per_cm3": 4.7, "volume_Å3_per_atom": 24.19, "magnetic_order": "none", "formation_energy_with_spin_orbit_eV_per_atom": -0.35, "band_gap_with_spin_orbit_eV": 0.94, "least_direct_gap_with_spin_orbit_eV": 1.51, "dimensions_of_bonding": 2, "is_polar": false, "nearest_neighbours_Å": {"Sn–S": 2.58, "Po–S": 2.71}, "neighbours": {"Sn": "6 S (4 at 2.58 and 2 at 2.60 Å) [SnS₆ octahedron, angles 87 to 93°]", "Po": "6 S at 2.71 Å [PoS₆ octahedron]", "S1": "3 Sn at 2.60 Å", "S2": "2 Sn at 2.58 Å and 1 Po at 2.71 Å"}, "shortest_distances_of_other_pairs_Å": {"Sn–Sn": 3.73, "Sn–Po": 3.73}, "lowest_mixture_of_other_formulas": [{"formula": "Sn2PoS6", "space_group": "P-31m", "share_of_atoms": 0.75, "formation_energy_eV_per_atom": -0.36, "structure_is_by_analogy": true}, {"formula": "SnS2", "space_group": "P-3m1", "share_of_atoms": 0.25, "formation_energy_eV_per_atom": -0.521, "structure_is_from": "the Materials Project"}], "energy_above_that_mixture_meV_per_atom": 10}, "structure": {"cell": {"a": 7.46, "c": 18.07}, "sites": [["Sn", "9d", 0.5, 0, 0.5], ["Po", "3b", 0, 0, 0.5], ["S", "6c", 0, 0, 0.2468], ["S", "18h", 0.1583, 0.8417, 0.0838]], "relaxed_in": "r²SCAN+rVV10", "before_relaxation": {"source": "a guess, made by putting other elements into another crystal's structure, with its cell estimated from like compounds, by learned potentials and a fit to DFT's volumes", "space_group": "C2/m", "cell": {"a": 12.969, "b": 7.494, "c": 8.002, "beta": 123.27}, "sites": [["Sn", "2a", 0, 0, 0], ["Sn", "4e", 0.25, 0.25, 0], ["Po", "2b", 0, 0.5, 0], ["S", "4i", 0.2398, 0, 0.2162], ["S", "4i", 0.2485, 0, 0.7743], ["S", "8j", 0.0112, 0.2373, 0.7744]]}}, "notes_on_the_results": {"notes": ["DFT reaches this structure both by itself and after a learned potential has taken the relaxation's first steps. No distortion of lower symmetry was looked for, except any that an order of spins or orbitals brings, so the crystal may be unstable against one.", "The crystal's relaxation began in space group C2/m with 12 atoms in the primitive cell, and ended within 0.03 Å of the higher symmetry of space group R-3m.", "Through its 6 S, Sn shares edges with 4 Sn and 2 Po. Through its 6 S, Po shares edges with 6 Sn.", "The strongest bonds, judged by their lengths, form layers, and the shortest contact between those is S–S at 3.66 Å.", "The formation energy is relative to grey Sn, simple cubic Po and orthorhombic S₈.", "No other structure of this formula was found to lie lower.", "No moments survive from a start with parallel spins.", "The band gap is indirect, from a point near k = (0.29, 0.42, 0.5) to Γ. The least direct gap lies at Γ. Here k is in the reciprocal axes of the conventional cell.", "Spin–orbit coupling narrows the gap in r²SCAN+rVV10 little, if at all. In our tests on such compounds of Pb, Bi or Po, that gap was typically 20 to 30% narrower than HSE06's, which may itself be too wide."]}, "run_times": {"relaxation_and_ground_state": ["The learned potential PET-MAD, first guess at the structure, which DFT may not use (12 atoms): 16 s on 4 vCPUs (Intel Xeon).", "Our DFT code, r²SCAN+rVV10 single point, 3 runs (12 atoms): from 44 s (48 k-points) to 70 s (3×3×3 k-mesh, spin-polarised) on 4 vCPUs (Intel Xeon), summing to 2.8 min.", "Our DFT code, r²SCAN+rVV10 relaxation, 4 runs (12 atoms): from 22 s (5×5×5 k-mesh, 2 steps) to 84 s (3×3×3 k-mesh, 13 steps) on 16 vCPUs (Intel Xeon), summing to 3.0 min.", "Our DFT code, r²SCAN+rVV10 single point with band energies, 2 runs (12 atoms, 72 k-points): 12 s (bands at 28 k-points) and 19 s (bands at 145 k-points) on 16 vCPUs (Intel Xeon).", "Our DFT code, r²SCAN+rVV10+SOC single point with band energies (12 atoms, 48 k-points, bands at 12 k-points): 52 s on 16 vCPUs (Intel Xeon).", "Together these used 83 vCPU-minutes."]}}